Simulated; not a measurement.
{"formula": "C4H5F2NO2", "space_group": "P2_1/c", "property": "relaxed structure and formation energy", "method": {"name": "r²SCAN+rVV10", "program": "dft", "known_error": "On molecular and organic crystals with hydrogen in our tests, none with a Hubbard U, it put 14 formation energies 0.1 eV per atom below their measured enthalpies, and made volumes 5% too small, on average. Its competing phases and elements may have used any of our builds. Put on one zero, their energies agreed within 0.13 meV per atom in nine of ten, but about one magnetic run in fifty ended in another state."}, "notes": ["The hull is built from a list of measured and predicted phases of these elements, in the same method. Most of those were relaxed by a learned potential and then loosely by DFT, which in a few left the potential's cell as it was.", "The formation energy leaves out zero-point energy, which matters with so much hydrogen, and in our tests those of compounds rich in N–H bonds lay 0.06 to 0.19 eV per atom below their measured enthalpies.", "The cohesive energy is relative to free atoms, and not to free molecules.", "An organic compound can lie far above the hull and still keep, since its bonds change only over high barriers.", "The groups are judged by their atoms' distances, and leave out bonds to metals.", "A label such as C1 counts that element's sites, in the structure's order.", "The formation energy is relative to graphite, H₂ molecules, O₂ molecules, N₂ molecules and F₂ molecules.", "Our list of phases has no other structure of this formula, so none was compared.", "In a crystal of molecules, the gap in r²SCAN+rVV10 was typically 35 to 45% narrower than by G₀W₀ in our tests."], "structure": {"cell": {"a": 9.076, "b": 5.117, "c": 10.502, "beta": 94.87}, "sites": [["C", "4e", 0.1296, 0.1715, 0.1457], ["C", "4e", 0.2329, -0.0179, 0.5117], ["C", "4e", 0.2765, 0.5128, 0.2492], ["C", "4e", 0.3443, 0.5546, 0.1248], ["H", "4e", 0.0765, 0.2159, 0.9584], ["H", "4e", 0.1677, 0.6973, 0.9997], ["H", "4e", 0.19, 0.6582, 0.2588], ["H", "4e", 0.29, 0.0157, 0.4262], ["H", "4e", 0.3608, 0.5202, 0.3292], ["O", "4e", 0.0521, 0.5226, 0.6581], ["O", "4e", 0.2137, 0.2444, 0.7495], ["N", "4e", 0.1387, 0.2039, 0.5342], ["F", "4e", 0.4026, 0.6998, 0.6214], ["F", "4e", 0.4595, 0.1177, 0.6178]], "relaxed_in": "r²SCAN+rVV10", "before_relaxation": {"source": "a measured one from the Crystallography Open Database", "space_group": "P2_1/c", "cell": {"a": 9.27, "b": 5.338, "c": 10.816, "beta": 96.54}, "sites": [["C", "4e", 0.1308, 0.1707, 0.1423], ["C", "4e", 0.2318, 0.0037, 0.5106], ["C", "4e", 0.2749, 0.5045, 0.241], ["C", "4e", 0.341, 0.5385, 0.122], ["H", "4e", 0.088, 0.216, 0.9762], ["H", "4e", 0.178, 0.658, 0.9956], ["H", "4e", 0.197, 0.629, 0.2455], ["H", "4e", 0.283, 0.039, 0.4392], ["H", "4e", 0.345, 0.501, 0.3139], ["O", "4e", 0.056, 0.5125, 0.655], ["O", "4e", 0.2125, 0.2394, 0.7444], ["N", "4e", 0.14, 0.2135, 0.5337], ["F", "4e", 0.3968, 0.7275, 0.6166], ["F", "4e", 0.4542, 0.123, 0.6198]]}}, "values": {"formation_energy_eV_per_atom": -0.724, "energy_above_hull_meV_per_atom": 249, "cohesive_energy_eV_per_atom": 4.64, "band_gap_eV": 6.07, "gap_is_direct": true, "least_direct_gap_eV": 6.07, "density_g_per_cm3": 1.87, "volume_Å3_per_atom": 8.68, "magnetic_order": "none", "covalent_groups_of_non_metals_per_formula_unit": {"C4H5F2NO2": 1}, "dimensions_of_bonding": 0, "is_polar": false, "nearest_neighbours_Å": {"H–N": 1.02, "C–H": 1.09, "C–O": 1.23, "C–F": 1.37}, "neighbours": {"C1": "2 O at 1.23 and 1.35 Å and 1 N at 1.34 Å", "C2": "2 H at 1.09 Å (109° apart), 1 N at 1.45 Å and 1 C at 1.50 Å (N–C–C 110°)", "C3": "2 H at 1.09 Å (112° apart), 1 O at 1.43 Å and 1 C at 1.51 Å (O–C–C 109°)", "C4": "2 F at 1.37 Å and 2 C at 1.50 and 1.51 Å", "H1": "1 N at 1.02 Å, facing 1 O at 1.90 Å (N–H···O 169°)", "H2, H3, H4 and H5": "1 C at 1.09 Å", "O1": "1 C at 1.23 Å", "O2": "2 C at 1.35 and 1.43 Å (119° apart)", "N": "1 H at 1.02 Å and 2 C at 1.34 and 1.45 Å (C–N–C 126°)", "F1 and F2": "1 C at 1.37 Å"}, "lowest_mixture_of_other_formulas": [{"formula": "NH4HF2", "space_group": "Pmna", "share_of_atoms": 0.571, "formation_energy_eV_per_atom": -1.183, "structure_is_from": "the Materials Project"}, {"formula": "CO2", "space_group": "Pa-3", "share_of_atoms": 0.214, "formation_energy_eV_per_atom": -1.384, "structure_is_from": "the Materials Project"}, {"formula": "C", "share_of_atoms": 0.214}], "energy_above_that_mixture_meV_per_atom": 249}, "measured": ["Measured at an unlisted temperature: a = 9.270 Å, b = 5.338 Å, c = 10.816 Å and β = 96.54° (Mykhailiuk, Organic & biomolecular chemistry, 2015; COD 7154314). The relaxed volume is 8.6% smaller. In the measured cell, the relaxed fractional coordinates put every atom but H within 0.17 Å of its measured place, and every H within 0.24 Å. A measured place of H is often rough, above all where it was found with X-rays, which hardly see H and put it too near the atom that it is bonded to.", "Measured: volume 9.49 Å³/atom (293 K, diffraction)."], "notes_on_the_results": {"notes": ["DFT reaches this structure both by itself and after a learned potential has taken the relaxation's first steps. No distortion of lower symmetry was looked for, except any that an order of spins or orbitals brings, so the crystal may be unstable against one.", "Its volume ends 9% smaller than in the measured structure from which it began. The calculation leaves out thermal and zero-point expansion.", "The strongest bonds, judged by their lengths, form separate C₄H₅O₂NF₂ groups, and the shortest contact between those is H–O at 1.90 Å. Between atoms other than H it is F–F at 2.90 Å.", "The relaxed crystal is itself among the listed phases, and the Materials Project or the COD lists a sample in its space group.", "No moments survive from a start with parallel spins.", "The band gap is direct, at Γ."]}, "run_times": {"relaxation_and_ground_state": ["The learned potential PET-MAD, first guess at the structure, which DFT may not use (56 atoms): 19 s on 4 vCPUs (Intel Xeon).", "r²SCAN+rVV10 single point, 2 runs (56 atoms, 24 k-points, spin-polarised): 10 to 12 s each on 16 vCPUs (AMD EPYC).", "r²SCAN+rVV10 relaxation, 3 runs (56 atoms): from 16 s (12 k-points, 10 steps) to 32 s (24 k-points, 14 steps) on 16 vCPUs (AMD EPYC), summing to 66 s.", "r²SCAN+rVV10 single point with band energies, 2 runs (56 atoms, 24 k-points): 8 s (bands at 5 k-points) and 19 s (bands at 72 k-points) on 16 vCPUs (AMD EPYC).", "Together these used 32 vCPU-minutes."]}}